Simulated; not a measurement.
{"formula": "RbPaCl6", "space_group": "R-3m", "property": "band gap under pressure", "method": {"name": "r²SCAN+rVV10, from cells of slightly less and more volume with the shape and atoms relaxed, at 0 K", "program": "dft", "known_error": "In our tests of r²SCAN on nine mostly stiff crystals without moments, the gap's dE/d ln V was on average 1.0 eV from the measured one and its dE/dP 7 meV per GPa, though a soft crystal's error per GPa can be many times that."}, "notes": ["The slopes leave out spin–orbit coupling, which can change them.", "The remaining notes are on the crystal's structure and ground state.", "Few compounds of Pa have been made, so a missing competing phase is likelier than usual.", "Where empty 5f levels set the gap, that in r²SCAN+rVV10 can be far narrower than a hybrid functional's, and we haven't tested it against measurement.", "With spin–orbit coupling a gap in r²SCAN+rVV10 is usually too narrow, so it needn't be nearer the real one than the gap without."], "caution": "Some of these results are doubtful; see the notes after them.", "structure": {"cell": {"a": 9.724, "c": 9.093}, "sites": [["Rb", "3a", 0, 0, 0], ["Pa", "3b", 0, 0, 0.5], ["Cl", "18h", 0.1221, 0.8779, 0.6655]], "relaxed_in": "r²SCAN+rVV10", "starting_structure": "a calculated one from the Alexandria database"}, "values": {"gap_slope_with_pressure_meV_per_GPa": -51.5, "gap_slope_with_log_volume_eV": 0.8, "least_direct_gap_slope_with_log_volume_eV": 0.7, "hydrostatic_bulk_modulus_GPa": 15.6}, "ground_state": {"method": "r²SCAN+rVV10", "program": "dft", "energy_above_hull_meV_per_atom": 14, "band_gap_eV": 2.61, "band_gap_with_spin_orbit_eV": 2.47, "magnetic_order": "none"}, "notes_on_the_results": {"notes": ["With 2% less and more volume (steps of 0.02 in ln V), and the shape and atoms relaxed, the pressure changes by +0.34 and −0.28 GPa, which is a bulk modulus of 15.6 GPa. Each 1% of volume changes a by 0.37% and c by 0.26%.", "The r²SCAN+rVV10 gap changes by −15 meV when squeezed and by +17 meV when stretched, so dE/d ln V is 0.80 eV and dE/dP is −51.5 meV per GPa.", "The least direct gap changes by −13 meV when squeezed and by +15 meV when stretched, so its dE/d ln V is 0.70 eV and its dE/dP is −45.2 meV per GPa.", "A small strain leads to a lower energy, so the structure may be unstable, and these results are for it with its symmetry kept.", "A slope of under 1 eV in the volume is within the method's error, so even its sign is unsure.", "The remaining notes are on the crystal's structure and ground state.", "The crystal's relaxation began in space group C2/m with 8 atoms in the primitive cell, and ended within 0.03 Å of the higher symmetry of space group R-3m.", "The crystal's strongest bonds, judged by their lengths, formed layers before its relaxation, and now form a three-dimensional network.", "The crystal lies 14 meV per atom above another structure of this formula, one from our own calculations in space group R-3."]}, "run_times": {"this_property": ["r²SCAN+rVV10 relaxation in a fixed cell, 9 runs (8 atoms, 160 k-points): from 8 s (1 step) to 26 s (4 steps) on 16 vCPUs (Intel Xeon), summing to 2.0 min.", "r²SCAN+rVV10 single point with band energies, 3 runs (8 atoms): from 14 s (40 k-points, bands at 45 k-points) to 17 s (45 k-points, bands at 57 k-points) on 4 vCPUs (Intel Xeon), summing to 47 s.", "Together these used 35 vCPU-minutes."]}}